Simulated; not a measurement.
{"formula": "AgTeO4", "space_group": "P2_1/c", "property": "electric field gradients and quadrupole couplings", "method": {"name": "r²SCAN", "program": "dft", "known_error": "In our tests on 74 crystals, none a known magnet or with a U, 83 quadrupole couplings lay typically 10% from the measured ones, but small ones can be far off, and in four salts with nearly degenerate d orbitals Fe's Mössbauer splittings were mostly 1.6 to 3 times too large."}, "notes": ["The gradients are for atoms at rest. Vzz is the tensor's principal value of largest size. A coupling is the size of eQVzz/h, for the isotope's tabulated quadrupole moment Q (Stone, IAEA, INDC(NDS)-0833, 2021). A site's number counts its element's sites in the structure's order.", "Spin–orbit coupling is left out, which can move the gradients at and beside Te. In our tests it moved some heavy elements' by next to nothing, and Bi's in Bi₂Se₃ by over half.", "The gradients are those of the magnetic state, whose order, uneven filling of the orbitals or slight distortion can give a site a gradient or an asymmetry that the structure's symmetry forbids. Where it makes a site's atoms differ, the largest is given. An NQR line leaves out the hyperfine field of that order, which would split it.", "The remaining notes are on the crystal's structure and ground state.", "r²SCAN can choose the wrong magnetic order, or give one to a crystal that really has none."], "caution": "Some of these results are doubtful; see the notes after them.", "structure": {"cell": {"a": 5.679, "b": 4.829, "c": 5.393, "beta": 105.21}, "sites": [["Ag", "2a", 0, 0, 0], ["Te", "2d", 0.5, 0, 0.5], ["O", "4e", 0.1785, 0.1429, 0.3744], ["O", "4e", 0.3863, 0.6896, 0.2687]], "relaxed_in": "r²SCAN", "starting_structure": "a guess, made by putting other elements into another crystal's structure, and relaxing or resizing it with learned potentials"}, "values": {"sites": {"Ag": {"Vzz_1e21_V_per_m2": -5.09, "asymmetry": 0.87}, "Te": {"Vzz_1e21_V_per_m2": -17.1, "asymmetry": 0.2}, "O1": {"Vzz_1e21_V_per_m2": -14.6, "asymmetry": 0.69, "Vzz_axis": "at 87° to its shortest bond (to Te)", "isotope": "17O", "quadrupole_coupling_size_MHz": 9.05, "highest_NQR_line_MHz": 2.52}, "O2": {"Vzz_1e21_V_per_m2": 14.3, "asymmetry": 0.49, "Vzz_axis": "at 21° to its shortest bond (to Te)", "isotope": "17O", "quadrupole_coupling_size_MHz": 8.82, "highest_NQR_line_MHz": 2.54}}}, "ground_state": {"method": "r²SCAN", "program": "dft", "energy_above_hull_meV_per_atom": 0, "magnetic_order": "antiferromagnetic"}, "notes_on_the_results": {"notes": ["By Löwdin's projections, O1's p orbital along the axis of Vzz holds 1.90 electrons, and the two across it 1.56 each on average; O2's p orbital along the axis of Vzz holds 1.45 electrons, and the two across it 1.82 each on average. These counts move charge from anions to cations, so they compare only between sites with like neighbours, and to about 0.03 electron. In our tests such counts followed large changes of a gradient, but not always those of about 10%.", "Where the asymmetry is near 1, Vzz's sign and axis say little.", "The remaining notes are on the crystal's structure and ground state.", "Learned potentials relaxed some other structures of this formula and put them higher, and DFT didn't calculate them, so one may still be lower.", "Without a U, the gap in r²SCAN of a compound with moments on an open d shell can be several times too narrow."]}, "run_times": {"this_property": ["r²SCAN single point with electric field gradients (24 atoms, 144 k-points, spin-polarised): 20 s on 16 vCPUs (AMD EPYC).", "r²SCAN single point (24 atoms, 144 k-points, spin-polarised): 30 s on 16 vCPUs (AMD EPYC).", "Together these used 13 vCPU-minutes."]}}